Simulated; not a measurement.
{"formula": "LaMg2In", "space_group": "P4/mmm", "property": "electric field gradients and quadrupole couplings", "method": {"name": "r²SCAN", "program": "dft", "known_error": "In our tests on 74 crystals, 83 quadrupole couplings of various elements lay typically 10% from the measured ones, and within 25% four times in five, though small ones can be far off."}, "notes": ["The gradients are for atoms at rest. Vzz is the tensor's principal value of largest size. A coupling is the size of eQVzz/h, for the isotope's tabulated quadrupole moment Q (Stone, IAEA, INDC(NDS)-0833, 2021).", "Spin–orbit coupling is left out, which can move the gradients at and beside In. In our tests it moved some heavy elements' by next to nothing, and Bi's in Bi₂Se₃ by over half."], "caution": "Some of these results are doubtful; see the notes after them.", "values": {"sites": {"La": {"Vzz_1e21_V_per_m2": 6.76, "asymmetry": 0.0, "isotope": "139La", "quadrupole_coupling_size_MHz": 33.6, "highest_NQR_line_MHz": 7.21}, "Mg": {"Vzz_1e21_V_per_m2": 0.66, "asymmetry": 0.09, "isotope": "25Mg", "quadrupole_coupling_size_MHz": 3.16, "highest_NQR_line_MHz": 0.947}, "In": {"Vzz_1e21_V_per_m2": 10.6, "asymmetry": 0.0, "Vzz_axis": "along c", "isotope": "115In", "quadrupole_coupling_size_MHz": 198, "highest_NQR_line_MHz": 33.0}}}, "structure": {"cell": {"a": 4.706, "c": 4.943}, "sites": [["La", "1a", 0, 0, 0], ["Mg", "2e", 0, 0.5, 0.5], ["In", "1c", 0.5, 0.5, 0]], "relaxed_in": "r²SCAN", "starting_structure": "a calculated one from the Alexandria database"}, "ground_state": {"method": "r²SCAN", "program": "dft", "energy_above_hull_meV_per_atom": 104, "magnetic_order": "none"}, "notes_on_the_results": {"notes": ["By Löwdin's projections, In's p orbital along the axis of Vzz holds 0.95 electrons, and the two across it 0.95 each on average. These counts move charge from anions to cations, so they compare only between sites with like neighbours, and to about 0.03 electron. In our tests an imbalance of under 0.2 electron followed the gradient poorly.", "At La and Mg, a coarser mesh of k-points may change the gradient by up to a quarter, or by 0.04 × 10²¹ V/m² where it is small."]}, "run_times": {"this_property": ["r²SCAN single point with electric field gradients (4 atoms, 9,248 k-points): 19 s on 16 vCPUs (Intel Xeon).", "r²SCAN single point with electric field gradients (4 atoms, 3,564 k-points): 50 s on 4 vCPUs (Intel Xeon).", "r²SCAN single point (4 atoms, 1,936 k-points): 23 s on 4 vCPUs (Intel Xeon).", "Together these used 9.9 vCPU-minutes."]}}